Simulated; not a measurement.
{"case": "C in place of Si at the interface of SiO₂ on Si(001), abrupt model", "method": "The results below are calculated by density functional theory, and not measured. Each follows the name of its functional. The learned potential PET-MAD relaxed 286 starting structures. From its lowest and undistorted sites, r²SCAN in our DFT code (PAW, 500 eV, Gaussian smearing of 0.1 eV) relaxed 15 to 0.02 eV/Å on a shifted 3×3 k-mesh, and gave the listed sites' values on 6×6. The slab has a dipole correction. Its two ends are held, at the distance that PET-MAD's relaxation or else the clean cell gave, unless r²SCAN's stress across it was over 0.3 GPa and so reset that. HSE06, also in our DFT code, ran on the whole cell at r²SCAN's structures. Its value is its difference from r²SCAN on 3×3, added to r²SCAN's. Taking that on 2×2 instead moves the energies and shifts that are given by up to 0.01 eV. For the lower density, only each region's lowest site, and any undistorted rival of a distorted one, were relaxed again by r²SCAN in a wider cell, with spin where they had it and values on 2×2. The meshes leave a change of under about 0.03 eV between the densities unresolved. A site has spin only where a moment is given. Nothing has spin–orbit coupling.", "check_against_measurements": "This method failed its check against measurements: at Si/SiO₂, r²SCAN missed six segregation energies from silicon's interior by 0.46 eV (root mean square), binding all five donors and acceptors 0.4 to 0.5 eV too weakly, and HSE06 did no better. Four energies that involve the oxide's interior put the dopant 2.5 to 4.6 eV too high there, and five potential steps missed measured changes in the band offset, mostly at unknown densities of dopant, by 1.06 eV, against 0.64 eV for guessing no change. No measurement tested the offsets themselves, which site is lowest, or any interface but SiO₂ on Si and on SiC.", "numerical_checks": "In 13 cases at insulators, r²SCAN single points in VASP came within 0.06 eV of our DFT code's for one segregation energy each and any shift, and a finer k-mesh moved those by up to 0.03 eV. A longer search found one lower site for that energy, of N by 0.18 eV, and a form of Se in Si that only a dense sheet can take.", "limits": "This is one ordered interface at 0 K, with one dopant atom in each cell. It has no steps, dislocations, vacancies, clusters or second phases, which can dominate a real sample, and nothing tests whether so much of the dopant would dissolve.", "interface": "Calculated figures here are r²SCAN's, unless another method is named. The slab has 29 Å of Si(001), at r²SCAN's lattice constant (a = 5.444 Å), under 15 Å of SiO₂. The oxide is one small network of SiO₄ tetrahedra, of about 2.2 g/cm³ on average, which stands in for the glass but repeats with the cell. The middle of its widest cage is about 2.9 Å from the nearest atom. No bond dangles, and hydrogen closes both outer faces. The cell has four Si atoms that bond both to O and to the semiconductor, with which they are counted. They lie in one plane, and each has two O neighbours. Two O atoms each bridge two of them. It is from 288 networks that were annealed by switching bonds under a model of springs. Of the denser ones with this bonding, the learned potential PET-MAD picked and annealed four of low energy, and r²SCAN's energies chose among those. A real interface has many local structures, and this is only one. It was relaxed in r²SCAN with its top free, and its outer atoms at both ends are held from then on. Two dozen coolings of 3 ps with PET-MAD, which began at 700 to 1900 K, reached no lower structure (by more than 0.015 eV, once r²SCAN had relaxed the nearest).", "definitions": "The segregation energy is that of the cell with C on the lowest site found at the interface, less that with it on the lowest found in one side's interior, both in place of Si. It is negative where the dopant prefers the interface, which reaches from about 3.9 Å under the boundary to 4.3 Å over it. The boundary is the height at which Si, below, meets SiO₂. The energies in sites count from that lowest site at the interface. Every cell is neutral and has one dopant, so in an interior too the dopants form a sheet. Its carriers can pass to the other side, 1 to 2 nm away, so that reference isn't a bulk crystal's at a set Fermi level. The shift, or potential step, is the rise that the dopant gives to the bands of SiO₂ against those of Si, from the electrostatic potential at each side's deep atoms. C was also tried in place of O or as an interstitial, with DFT only where the potential put that near the lowest. Sites that replace different atoms are compared at the chemical potentials that the crystals Si and SiO₂ set, which is the oxygen-poor limit, with silica or germania in the quartz form.", "dopant_density_in_1e14_per_cm2": 1.69, "segregation_energy_eV": {"from the interior of Si": {"r2SCAN": -0.86, "HSE06": -0.79}, "from the interior of SiO₂": {"r2SCAN": null, "HSE06": null}}, "potential_step_eV": {"r2SCAN": -0.05, "HSE06": -0.06}, "lowest_site_at_the_interface": {"relaxed_in": "r2SCAN", "place": "the second atomic layer of Si", "sort": "in place of Si", "height_over_the_boundary_A": -1.9, "neighbours": "4 Si at 1.98 to 2.03 Å", "replaces_atom": 5}, "partition_energy_eV": {"inside SiO₂ less inside Si": {"r2SCAN": null, "HSE06": null}}, "at_a_lower_density_in_r2SCAN": {"dopant_density_in_1e14_per_cm2": 0.42, "segregation_energy_eV": {"from the interior of Si": -0.93, "from the interior of SiO₂": null}, "potential_step_eV": -0.02, "neighbours_at_the_interface": "4 Si at 1.96 to 2.01 Å"}, "sites": [{"relaxed_in": "r2SCAN", "place": "the interior of Si", "sort": "in place of Si", "height_over_the_boundary_A": -12.7, "neighbours": "4 Si at 2.03 Å", "replaces_atom": 37, "counts_as_the_interface": false, "energy_eV": {"r2SCAN": 0.86, "HSE06": 0.79}}, {"relaxed_in": "r2SCAN", "place": "the sixth atomic layer of Si", "sort": "in place of Si", "height_over_the_boundary_A": -7.3, "neighbours": "4 Si at 2.02 Å", "replaces_atom": 24, "counts_as_the_interface": false, "energy_eV": {"r2SCAN": 0.8}}, {"relaxed_in": "r2SCAN", "place": "the third atomic layer of Si", "sort": "in place of Si", "height_over_the_boundary_A": -3.2, "neighbours": "4 Si at 2.00 to 2.03 Å", "replaces_atom": 10, "counts_as_the_interface": true, "energy_eV": {"r2SCAN": 0.82}, "potential_step_eV": {"r2SCAN": -0.02}}, {"relaxed_in": "r2SCAN", "place": "the second atomic layer of Si", "sort": "in place of Si", "height_over_the_boundary_A": -1.9, "neighbours": "4 Si at 1.98 to 2.03 Å", "replaces_atom": 5, "counts_as_the_interface": true, "energy_eV": {"r2SCAN": 0.0, "HSE06": 0.0}, "potential_step_eV": {"r2SCAN": -0.05, "HSE06": -0.06}}, {"relaxed_in": "r2SCAN", "place": "the second atomic layer of Si", "sort": "in place of Si", "height_over_the_boundary_A": -1.9, "neighbours": "4 Si at 1.98 to 2.04 Å", "replaces_atom": 8, "largest_move_of_another_atom_A": 0.7, "counts_as_the_interface": true, "energy_eV": {"r2SCAN": 0.28}, "potential_step_eV": {"r2SCAN": -0.04}}, {"relaxed_in": "r2SCAN", "place": "the second atomic layer of Si", "sort": "in place of Si", "height_over_the_boundary_A": -1.9, "neighbours": "4 Si at 1.98 to 2.03 Å", "replaces_atom": 6, "counts_as_the_interface": true, "energy_eV": {"r2SCAN": 0.05, "HSE06": 0.04}, "potential_step_eV": {"r2SCAN": -0.04, "HSE06": -0.04}}, {"relaxed_in": "r2SCAN", "place": "the first atomic layer of Si", "sort": "in place of Si", "height_over_the_boundary_A": -0.7, "neighbours": "2 O at 1.40 to 1.46 Å and 2 Si at 2.06 Å", "replaces_atom": 3, "counts_as_the_interface": true, "energy_eV": {"r2SCAN": 4.08}, "potential_step_eV": {"r2SCAN": 0.03}}, {"relaxed_in": "r2SCAN", "place": "the interior of SiO₂", "sort": "in place of Si", "height_over_the_boundary_A": 6.7, "neighbours": "4 O at 1.38 to 1.39 Å", "replaces_atom": 97, "counts_as_the_interface": false, "energy_eV": {"r2SCAN": 6.22, "HSE06": 5.8}}, {"relaxed_in": "r2SCAN", "place": "the interior of SiO₂", "sort": "as an interstitial", "height_over_the_boundary_A": 8.1, "neighbours": "1 O at 1.23 Å and 2 Si at 1.92 to 1.94 Å", "largest_move_of_another_atom_A": 1.8, "counts_as_the_interface": false, "energy_eV": {"r2SCAN": 3.7}, "raises_the_upper_ends_levels_against_the_lowers_by_eV": {"r2SCAN": 0.17}}, {"relaxed_in": "r2SCAN", "place": "the interior of SiO₂", "sort": "in place of O", "height_over_the_boundary_A": 8.2, "neighbours": "1 O at 1.63 Å and 2 Si at 1.78 Å", "replaces_atom": 135, "moved_off_that_site_A": 0.9, "counts_as_the_interface": false, "energy_eV": {"r2SCAN": 3.56}, "raises_the_upper_ends_levels_against_the_lowers_by_eV": {"r2SCAN": 0.6}}, {"relaxed_in": "r2SCAN", "place": "the interior of SiO₂", "sort": "in place of Si", "height_over_the_boundary_A": 8.3, "neighbours": "4 O at 1.40 Å", "replaces_atom": 110, "counts_as_the_interface": false, "energy_eV": {"r2SCAN": 6.27}}], "change_in_an_electrons_potential_energy": {"about": "In r²SCAN, with the dopant on that lowest site: the median over the other atoms in slices of 4 Å, against the deep atoms of Si.", "height_over_the_boundary_A": [-29, -26, -22, -18, -14, -10, -6, -2, 3, 7, 10, 14], "eV": [0.0, 0.0, 0.0, 0.0, 0.0, 0.0, 0.03, -0.04, -0.05, -0.06, -0.05, -0.05]}, "why_null": ["For r²SCAN's segregation energy from SiO₂, HSE06's segregation energy from SiO₂, r²SCAN's partition energy, HSE06's partition energy and the lower density's energy from SiO₂: such values for the interior of SiO₂ missed measurements by 2.5 eV or more, so the calculated energies in the oxide are given only in sites."], "structures": {"about": "Cartesian positions in Å, both relaxed in r²SCAN. The doped one has the lowest site at the interface, and began from PET-MAD's relaxed structure. Atoms count from 1.", "cell": [[7.6995, 0.0, 0.0], [0.0, 7.6995, 0.0], [0.0, 0.0, 59.0747]], "boundary_z": 36.48, "held_atoms": [81, 82, 83, 84, 85, 86, 87, 88, 89, 90, 91, 92, 93, 94, 95, 96, 103, 106, 109, 113, 117, 118, 119, 120, 122, 126, 132, 148, 150, 155], "clean": ["Si 3.843 2.349 35.931", "Si 3.910 5.507 36.017", "Si 7.666 1.525 35.892", "Si 0.000 6.081 36.007", "Si 5.747 1.912 34.605", "Si 5.798 5.778 34.652", "Si 1.916 1.953 34.639", "Si 1.952 5.795 34.719", "Si 5.817 3.858 33.279", "Si 5.726 7.686 33.264", "Si 1.970 0.003 33.310", "Si 1.887 3.890 33.304", "Si 3.845 3.860 31.965", "Si 3.836 7.684 31.887", "Si 0.009 0.011 31.967", "Si 0.009 3.881 31.897", "Si 3.846 1.942 30.580", "Si 3.842 5.756 30.556", "Si 0.011 1.927 30.582", "Si 0.001 5.809 30.562", "Si 5.778 1.935 29.223", "Si 5.774 5.785 29.205", "Si 1.927 1.933 29.210", "Si 1.921 5.780 29.196", "Si 5.781 3.855 27.851", "Si 5.770 0.014 27.851", "Si 1.930 0.010 27.845", "Si 1.918 3.853 27.842", "Si 3.852 3.856 26.491", "Si 3.852 0.011 26.482", "Si 7.698 0.009 26.491", "Si 7.697 3.853 26.480", "Si 3.851 1.935 25.123", "Si 3.852 5.781 25.127", "Si 7.698 1.928 25.121", "Si 7.698 5.783 25.127", "Si 5.774 1.931 23.760", "Si 5.775 5.781 23.764", "Si 1.925 1.932 23.763", "Si 1.925 5.781 23.766", "Si 5.775 3.856 22.401", "Si 5.774 0.005 22.401", "Si 1.926 0.005 22.403", "Si 1.924 3.857 22.403", "Si 3.849 3.856 21.041", "Si 3.849 0.005 21.039", "Si 0.000 0.005 21.041", "Si 0.000 3.856 21.040", "Si 3.850 1.930 19.680", "Si 3.849 5.779 19.678", "Si 0.000 1.930 19.680", "Si 0.000 5.780 19.679", "Si 5.775 1.929 18.319", "Si 5.775 5.779 18.318", "Si 1.925 1.929 18.318", "Si 1.925 5.779 18.317", "Si 5.775 3.854 16.957", "Si 5.775 0.004 16.957", "Si 1.925 0.004 16.957", "Si 1.925 3.854 16.956", "Si 3.850 3.853 15.596", "Si 3.850 0.003 15.595", "Si 0.000 0.003 15.596", "Si 0.000 3.853 15.595", "Si 3.850 1.928 14.234", "Si 3.850 5.777 14.235", "Si 0.000 1.928 14.234", "Si 0.000 5.778 14.234", "Si 5.775 1.927 12.873", "Si 5.775 5.777 12.874", "Si 1.925 1.927 12.873", "Si 1.925 5.777 12.874", "Si 5.775 3.852 11.513", "Si 5.775 0.002 11.513", "Si 1.925 0.002 11.513", "Si 1.925 3.852 11.513", "Si 3.850 3.850 10.153", "Si 3.850 0.000 10.153", "Si 7.700 0.000 10.153", "Si 7.700 3.850 10.153", "Si 3.850 1.925 8.796", "Si 3.850 5.775 8.796", "Si 0.000 1.925 8.796", "Si 0.000 5.775 8.796", "Si 5.775 1.925 7.435", "Si 5.775 5.775 7.435", "Si 1.925 1.925 7.435", "Si 1.925 5.775 7.435", "H 5.775 0.771 6.500", "H 5.775 3.079 6.500", "H 5.775 6.929 6.500", "H 5.775 4.621 6.500", "H 1.925 3.079 6.500", "H 1.925 0.771 6.500", "H 1.925 4.621 6.500", "H 1.925 6.929 6.500", "Si 2.503 0.457 43.244", "Si 2.191 3.413 42.902", "Si 4.037 0.150 38.207", "Si 5.508 4.362 40.157", "Si 4.369 4.125 49.252", "Si 5.080 4.545 43.106", "Si 2.013 3.015 51.055", "Si 2.470 4.147 39.978", "Si 6.377 7.444 40.085", "Si 1.561 7.623 50.669", "Si 7.018 1.248 45.543", "Si 1.193 6.640 45.684", "Si 6.255 0.644 50.595", "Si 7.571 4.039 44.654", "Si 5.582 0.017 43.004", "Si 5.006 1.425 47.889", "Si 6.701 3.592 51.201", "Si 0.070 3.739 38.158", "Si 3.050 6.673 48.126", "Si 1.749 7.223 40.291", "H 6.533 4.315 52.465", "H 2.274 3.100 52.499", "H 2.160 6.969 51.837", "H 5.153 7.504 51.079", "O 2.300 6.230 46.774", "O 3.147 3.852 50.273", "O 1.985 6.841 49.324", "O 1.953 0.068 41.785", "O 5.694 1.403 46.439", "O 6.261 2.039 51.434", "O 0.322 0.186 46.231", "O 2.261 3.235 41.296", "O 6.003 3.924 44.262", "O 5.458 6.111 43.092", "O 6.636 3.599 39.301", "O 7.649 7.562 50.820", "O 7.560 2.498 37.176", "O 2.856 0.152 39.306", "O 0.103 2.668 45.480", "O 6.081 0.992 49.020", "O 3.902 3.915 36.449", "O 7.693 7.671 36.447", "O 3.782 0.385 47.885", "O 0.258 7.572 39.765", "O 0.201 5.372 45.500", "O 6.602 0.662 44.080", "O 5.896 5.915 40.153", "O 3.508 4.247 43.390", "O 1.961 5.629 40.343", "O 6.090 0.429 41.524", "O 5.486 3.861 41.692", "O 0.554 3.650 50.724", "O 3.995 6.453 37.362", "O 2.066 1.465 50.578", "O 1.931 7.089 44.309", "O 3.784 1.404 37.243", "O 7.637 5.158 37.368", "O 4.124 5.525 48.493", "O 5.765 4.254 50.058", "O 0.829 4.162 43.343", "O 5.475 0.402 38.914", "O 4.458 2.914 48.187", "O 4.105 0.566 43.270", "O 1.557 3.595 38.774", "O 2.056 1.963 43.591", "O 4.027 4.136 39.540"], "doped": ["Si 4.121 2.257 35.808", "Si 3.983 5.427 36.134", "Si 7.414 1.694 35.811", "Si -0.062 6.229 36.135", "C 5.773 1.960 34.730", "Si 5.807 5.817 34.753", "Si 1.922 1.987 34.767", "Si 1.956 5.835 34.938", "Si 5.828 3.643 33.602", "Si 5.739 7.986 33.599", "Si 1.977 0.029 33.492", "Si 1.888 3.938 33.490", "Si 3.888 3.860 32.227", "Si 3.890 7.782 32.153", "Si -0.021 0.078 32.224", "Si -0.025 3.856 32.153", "Si 3.843 1.988 30.792", "Si 3.916 5.803 30.868", "Si 0.029 1.949 30.791", "Si -0.055 5.832 30.866", "Si 5.785 1.966 29.453", "Si 5.780 5.816 29.441", "Si 1.935 1.963 29.426", "Si 1.931 5.812 29.546", "Si 5.788 3.887 28.090", "Si 5.775 0.042 28.090", "Si 1.937 0.010 28.119", "Si 1.927 3.914 28.118", "Si 3.851 3.893 26.746", "Si 3.849 0.025 26.737", "Si 7.712 0.026 26.747", "Si 7.713 3.894 26.737", "Si 3.845 1.960 25.387", "Si 3.857 5.805 25.370", "Si 7.715 1.956 25.388", "Si 7.705 5.810 25.370", "Si 5.780 1.954 24.031", "Si 5.781 5.804 24.010", "Si 1.930 1.954 24.013", "Si 1.931 5.804 24.010", "Si 5.781 3.872 22.656", "Si 5.779 0.033 22.656", "Si 1.931 0.029 22.650", "Si 1.929 3.877 22.650", "Si 3.856 3.872 21.291", "Si 3.856 0.026 21.290", "Si 0.004 0.026 21.291", "Si 0.003 3.871 21.290", "Si 3.854 1.948 19.926", "Si 3.856 5.797 19.930", "Si 0.004 1.947 19.926", "Si 0.002 5.797 19.929", "Si 5.779 1.943 18.563", "Si 5.779 5.793 18.564", "Si 1.929 1.943 18.564", "Si 1.929 5.793 18.568", "Si 5.778 3.867 17.201", "Si 5.778 0.017 17.201", "Si 1.928 0.016 17.203", "Si 1.928 3.868 17.203", "Si 3.852 3.863 15.839", "Si 3.852 0.013 15.839", "Si 0.003 0.013 15.839", "Si 0.003 3.863 15.839", "Si 3.852 1.937 14.477", "Si 3.852 5.786 14.476", "Si 0.003 1.937 14.477", "Si 0.002 5.787 14.476", "Si 5.777 1.933 13.115", "Si 5.777 5.783 13.114", "Si 1.927 1.933 13.114", "Si 1.927 5.783 13.114", "Si 5.776 3.856 11.752", "Si 5.776 0.007 11.752", "Si 1.926 0.007 11.752", "Si 1.926 3.856 11.752", "Si 3.851 3.851 10.391", "Si 3.851 0.002 10.391", "Si 7.700 0.002 10.391", "Si 7.700 3.851 10.391", "Si 3.850 1.925 9.031", "Si 3.850 5.775 9.031", "Si 0.000 1.925 9.031", "Si 0.000 5.775 9.031", "Si 5.775 1.925 7.670", "Si 5.775 5.775 7.670", "Si 1.925 1.925 7.670", "Si 1.925 5.775 7.670", "H 5.775 0.771 6.735", "H 5.775 3.079 6.735", "H 5.775 6.929 6.735", "H 5.775 4.621 6.735", "H 1.925 3.079 6.735", "H 1.925 0.771 6.735", "H 1.925 4.621 6.735", "H 1.925 6.929 6.735", "Si 2.505 0.442 43.184", "Si 2.097 3.396 42.813", "Si 4.103 0.091 38.188", "Si 5.495 4.330 40.172", "Si 4.368 4.126 49.251", "Si 4.991 4.527 43.115", "Si 2.013 3.015 51.055", "Si 2.468 4.123 39.846", "Si 6.372 7.413 40.148", "Si 1.561 7.623 50.669", "Si 7.027 1.240 45.543", "Si 1.207 6.642 45.650", "Si 6.255 0.644 50.595", "Si 7.530 4.051 44.623", "Si 5.526 0.008 43.050", "Si 5.007 1.424 47.892", "Si 6.701 3.592 51.201", "Si 0.018 3.843 38.139", "Si 3.046 6.673 48.113", "Si 1.794 7.233 40.182", "H 6.533 4.315 52.465", "H 2.274 3.100 52.499", "H 2.160 6.969 51.837", "H 5.153 7.504 51.079", "O 2.312 6.234 46.746", "O 3.147 3.852 50.273", "O 1.982 6.847 49.314", "O 2.136 -0.041 41.693", "O 5.715 1.405 46.453", "O 6.261 2.039 51.434", "O 0.363 0.200 46.218", "O 2.166 3.294 41.201", "O 5.949 3.960 44.276", "O 5.272 6.114 43.108", "O 6.687 3.610 39.364", "O 7.649 7.562 50.820", "O 7.307 2.777 37.011", "O 2.793 0.267 39.134", "O 0.083 2.673 45.432", "O 6.081 0.990 49.022", "O 4.126 3.795 36.415", "O 7.462 7.858 36.433", "O 3.785 0.383 47.877", "O 0.251 7.563 39.821", "O 0.207 5.377 45.465", "O 6.586 0.592 44.118", "O 5.852 5.893 40.190", "O 3.428 4.163 43.370", "O 2.040 5.649 40.095", "O 6.090 0.391 41.587", "O 5.435 3.846 41.712", "O 0.554 3.650 50.724", "O 4.067 6.291 37.539", "O 2.066 1.465 50.578", "O 1.925 7.079 44.256", "O 4.106 1.187 37.017", "O 7.600 5.361 37.543", "O 4.116 5.522 48.488", "O 5.765 4.254 50.058", "O 0.752 4.162 43.284", "O 5.460 0.403 39.012", "O 4.457 2.913 48.189", "O 4.094 0.672 43.333", "O 1.544 3.563 38.636", "O 1.912 1.916 43.424", "O 4.048 4.021 39.500"]}, "run_times": ["r²SCAN relaxation in our DFT code, 35 runs (162 to 163 atoms): 82 to 357 s each on 16 vCPUs (AMD EPYC).", "search of the dopant's sites with the learned potential PET-MAD (162 atoms): 969 s on 16 vCPUs (AMD EPYC).", "r²SCAN single point in our DFT code, 25 runs (2 to 163 atoms): 4 to 286 s each on 16 vCPUs (AMD EPYC).", "HSE06 single point in our DFT code, 5 runs (162 atoms): 133 to 182 s each on 32 vCPUs (AMD EPYC).", "HSE06 single point in our DFT code, 5 runs (162 atoms): 85 to 100 s each on 16 vCPUs (AMD EPYC).", "r²SCAN relaxation in our DFT code, 4 runs (648 atoms): 198 to 1,088 s each on 60 vCPUs (Intel Xeon).", "r²SCAN single point in our DFT code, 4 runs (648 atoms): 123 to 427 s each on 32 vCPUs (AMD EPYC).", "r²SCAN band edges of a bulk crystal in our DFT code, 2 runs (2 atoms): 4 to 5 s each on 16 vCPUs (AMD EPYC).", "HSE06 band edges of a bulk crystal in our DFT code (2 atoms): 6 s on 16 vCPUs (AMD EPYC)."]}